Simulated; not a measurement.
{"material": "Hf0.5Zr0.5O2 with Ga on 3.12% of the cation sites and Ta on 3.12% of the cation sites, stress-free", "wanted": "its permittivity, stiffness and piezoelectric constants", "series": ["Hf0.5Zr0.5O2 with 1 X on cation sites and 1 Ta on cation sites, in a cell of 32 formula units, stress-free: the element X changes", "Hf0.5Zr0.5O2 with 1 Ga on cation sites and 1 X on cation sites, in a cell of 32 formula units, stress-free: the element X changes", "Fluorite oxides with 1 Ga on cation sites and 1 Ta on cation sites, in a cell of 32 formula units, stress-free: the host changes", "Hf0.5Zr0.5O2 with n Ga on cation sites and n Ta on cation sites, in a cell of 32 formula units, stress-free: the number n changes"], "method": "Plane-wave PAW DFT in our DFT code, at 0 K, in a neutral periodic cell of 32 formula units, Hf15Zr15GaTaO64, with a smooth cutoff centred at 570 eV (510 in HSE06). Structures were searched with the learned potential PET-MAD, and relaxed on the forces of r²SCAN+rVV10. The cations are in one fixed quasi-random arrangement. The search for the tetragonal phase leans against forms in which Hf and Zr lose their eighth bond, so such a form can lie lower. The cell's edges are relaxed and its angles held, but for the monoclinic one. Values in r²SCAN, PBEsol, LDA and HSE06 are each relaxed again in that functional, on its own lattice. Gaps are between the last filled and the first empty level on four k-points that include Γ, after a search for lower electronic states. Optical permittivities and Born charges are by perturbation theory, on k-points that our DFT code refines. The ions' harmonic response, the stiffness and the Berry phases are by finite differences on the k-point (¼, ¼, ¼), and in HSE06 on those four points.", "definitions": "Permittivities are relative and at fixed strain, stiffnesses are at fixed field, and piezoelectric constants are the proper ones. All are those of one domain, with no part from moving walls, hopping defects or a change of phase. Axes 1, 2 and 3 are x, y and z, which lie along or near each cell's a, b and c. In the polar phase a is the long axis, and c points along the polarisation as counted from the fluorite structure. The tetragonal phase has a cell like the fluorite's, and its fourfold axis is that of its largest shift, which is usually a. d33f is along c, with the plane across it clamped. A mean is a third of the trace. The effective polar frequency is that at which one vibration with all the Born charges' strength would give the ions' part of the permittivity. The shifts are means along axis 3, for a field or a strain along it, and linearity is tested only there. Coordinations are Hoppe's effective ones.", "known_errors": ["Mean errors of r²SCAN+rVV10 against measurements at room temperature, with marks that were set beforehand: monoclinic and polar fluorites' static permittivity, 17% on 4 values (mark 25%); bulk yttria-stabilised zirconia's static permittivity, 21% on 4 values (mark 20%) and 44% on 1 change with doping, which misses; doped tetragonal and cubic films' static permittivity, 41% on 6 values (mark 25%), which misses; yttria-stabilised zirconia's optical permittivity, 9% on 1 value (mark 10%).", "For HfO2 and its alloys alone, the sizes were off by these amounts: static permittivity −31 to +145% (8 values).", "For ZrO2 and its alloys alone, the sizes were off by these amounts: static permittivity −11 to +27% (6 values); optical permittivity +9% (1 value).", "Laboratories differ by up to about half on these permittivities. Stiffnesses, piezoelectric constants, strained films and uncompensated vacancies weren't checked against measurements.", "Against denser k-meshes, in one or two doped cells, the semilocal permittivities, stiffnesses and e33 moved by 0.2% at most, and the shears' e by under 2%, but the one k-point splits tetragonal HfO2's two equal principal values by up to 6%.", "In 16 polar cells VASP, along our DFT code's patterns of shifts, differed on average by 2.9% in the ions' part of ε33, 3.7% in e33 and 0.6% in C33.", "In 3 doped hafnias, the standard deviation between two or three quasi-random arrangements was 0 to 2% in the monoclinic phase's mean static permittivity, 1 to 5% in the polar one's, 18 to 39% in the tetragonal one's and 7 to 43% in e33.", "In 5 doped zirconias, the standard deviation between two or three quasi-random arrangements was 0 to 1% in the monoclinic phase's mean static permittivity, 1 to 10% in the polar one's, 2 to 7% in the tetragonal one's and 3 to 32% in e33."], "phases": {"polar orthorhombic (Pca2₁)": {"mean_static_permittivity": {"r²SCAN+rVV10": 23.4, "r²SCAN": 24.3, "PBEsol": 24.8, "LDA": 23.2, "HSE06": 23.3}, "static_permittivity_11_22_33": {"r²SCAN+rVV10": [20.2, 25.4, 24.6], "r²SCAN": [20.6, 26.5, 25.6], "PBEsol": [21.4, 27.3, 25.5], "LDA": [20.3, 25.6, 23.8], "HSE06": [19.8, 25.4, 24.8]}, "mean_optical_permittivity": {"r²SCAN+rVV10": 4.91, "r²SCAN": 4.88, "PBEsol": 5.35, "LDA": 5.35, "HSE06": 4.56}, "e33_C_per_m2": {"r²SCAN+rVV10": -1.61, "r²SCAN": -1.5, "PBEsol": -1.53, "LDA": -1.69, "HSE06": -1.47}, "e31_C_per_m2": {"r²SCAN+rVV10": -2.0, "r²SCAN": -2.34, "PBEsol": -1.9, "LDA": -1.54, "HSE06": -2.38}, "e32_C_per_m2": {"r²SCAN+rVV10": -1.78, "r²SCAN": -1.79, "PBEsol": -1.69, "LDA": -1.63, "HSE06": -1.71}, "e15_C_per_m2": {"r²SCAN+rVV10": -0.3, "r²SCAN": -0.38, "PBEsol": -0.3, "LDA": -0.22, "HSE06": -0.4}, "e24_C_per_m2": {"r²SCAN+rVV10": 0.7, "r²SCAN": 0.71, "PBEsol": 0.75, "LDA": 0.76, "HSE06": 0.62}, "d33_pm_per_V": {"r²SCAN+rVV10": -2.3, "r²SCAN": -1.7, "PBEsol": -2.2, "LDA": -2.9, "HSE06": -1.7}, "d31_pm_per_V": {"r²SCAN+rVV10": -3.9, "r²SCAN": -5.6, "PBEsol": -3.8, "LDA": -2.1, "HSE06": -6.0}, "d32_pm_per_V": {"r²SCAN+rVV10": -2.4, "r²SCAN": -2.2, "PBEsol": -2.4, "LDA": -2.3, "HSE06": -1.8}, "d15_pm_per_V": {"r²SCAN+rVV10": -3.4, "r²SCAN": -4.6, "PBEsol": -3.6, "LDA": -2.4, "HSE06": -5.0}, "d24_pm_per_V": {"r²SCAN+rVV10": 7.9, "r²SCAN": 8.3, "PBEsol": 9.3, "LDA": 8.8, "HSE06": 7.0}, "d33f_pm_per_V": {"r²SCAN+rVV10": -4.14, "r²SCAN": -3.82, "PBEsol": -4.07, "LDA": -4.37, "HSE06": -3.67}, "C11_C22_C33_GPa": {"r²SCAN+rVV10": [367, 394, 389], "r²SCAN": [337, 392, 392], "PBEsol": [355, 379, 375], "LDA": [397, 398, 387], "HSE06": [332, 404, 402]}, "C23_C13_C12_GPa": {"r²SCAN+rVV10": [128, 106, 139], "r²SCAN": [127, 96, 126], "PBEsol": [126, 107, 137], "LDA": [134, 124, 158], "HSE06": [130, 92, 125]}, "C44_C55_C66_GPa": {"r²SCAN+rVV10": [88, 89, 127], "r²SCAN": [86, 82, 121], "PBEsol": [82, 83, 120], "LDA": [87, 93, 130], "HSE06": [89, 80, 121]}, "Hill_bulk_and_shear_moduli_GPa": {"r²SCAN+rVV10": [210, 111], "r²SCAN": [201, 107], "PBEsol": [205, 104], "LDA": [223, 111], "HSE06": [202, 108]}, "gap_eV": {"r²SCAN+rVV10": 4.17, "r²SCAN": 4.19, "PBEsol": 3.67, "LDA": 3.66, "HSE06": 5.37}, "lattice_constants_A": {"r²SCAN+rVV10": [5.249, 5.027, 5.054], "r²SCAN": [5.269, 5.038, 5.07], "PBEsol": [5.242, 5.022, 5.048], "LDA": [5.195, 4.985, 5.006], "HSE06": [5.259, 5.033, 5.064]}, "what_explains_them_in_r²SCAN+rVV10": {"volume_per_cation_site_A3": 33.34, "density_g_per_cm3": 8.28, "by_element": {"Ga": {"coordination": 5.5, "bond_A": 2.023, "bader_charge_e": 2.02, "mean_born_charge_e": 3.67, "shift_against_O_pm_per_MV_per_cm": 0.62, "shift_against_O_pm_per_percent_of_strain": -0.87}, "Hf": {"coordination": 6.7, "bond_A": 2.129, "bader_charge_e": 2.73, "mean_born_charge_e": 5.25, "shift_against_O_pm_per_MV_per_cm": 0.78, "shift_against_O_pm_per_percent_of_strain": -1.1}, "Zr": {"coordination": 6.7, "bond_A": 2.143, "bader_charge_e": 2.69, "mean_born_charge_e": 5.32, "shift_against_O_pm_per_MV_per_cm": 0.83, "shift_against_O_pm_per_percent_of_strain": -1.2}, "Ta": {"coordination": 6.5, "bond_A": 2.043, "bader_charge_e": 3.04, "mean_born_charge_e": 6.27, "shift_against_O_pm_per_MV_per_cm": 0.77, "shift_against_O_pm_per_percent_of_strain": -1.16}, "O": {"coordination": 3.4, "bond_A": 2.128, "bader_charge_e": -1.35, "mean_born_charge_e": -2.63}}, "largest_shear_stress_that_the_held_shape_leaves_GPa": 0.6, "anions'_mean_polar_shift_A": 0.277, "effective_polar_frequency_per_cm": 306, "ions'_part_of_the_permittivity_33": {"linear": 19.8, "between fields of ±1 MV/cm": 19.8}, "with_the_ions_clamped": {"e33_C_per_m2": 0.63, "C33_GPa": 442}, "ions'_part_of_e33_C_per_m2": {"linear": -2.25, "between strains of ±0.5%": -2.25}}}, "tetragonal (P4₂/nmc)": {"mean_static_permittivity": {"r²SCAN+rVV10": 57.6, "r²SCAN": 66.9, "PBEsol": 62.7, "LDA": 54.6, "HSE06": 61.1}, "static_permittivity's_principal_values": {"r²SCAN+rVV10": [17.9, 66.0, 89.0], "r²SCAN": [17.9, 66.7, 116.1], "PBEsol": [19.1, 70.2, 98.6], "LDA": [19.5, 63.7, 80.6], "HSE06": [18.1, 60.7, 104.4]}, "mean_optical_permittivity": {"r²SCAN+rVV10": 4.92, "r²SCAN": 4.9, "PBEsol": 5.37, "LDA": 5.41, "HSE06": 4.59}, "Hill_bulk_and_shear_moduli_GPa": {"r²SCAN+rVV10": [196, 56]}, "gap_eV": {"r²SCAN+rVV10": 4.44, "r²SCAN": 4.45, "PBEsol": 3.94, "LDA": 3.82, "HSE06": 5.65}, "lattice_constants_A": {"r²SCAN+rVV10": [5.197, 5.059, 5.058], "r²SCAN": [5.22, 5.07, 5.069], "PBEsol": [5.182, 5.053, 5.053], "LDA": [5.108, 5.009, 5.012], "HSE06": [5.204, 5.063, 5.061]}, "share_of_Hf_and_Zr_with_eight_bonds_of_those_that_vacancies_allow": {"r²SCAN+rVV10": 0.97, "r²SCAN": 0.83, "PBEsol": 0.93, "LDA": 1.0, "HSE06": 0.87}, "what_explains_them_in_r²SCAN+rVV10": {"volume_per_cation_site_A3": 33.25, "density_g_per_cm3": 8.304, "by_element": {"Ga": {"coordination": 4.0, "bond_A": 1.891, "bader_charge_e": 1.99, "mean_born_charge_e": 3.32, "shift_against_O_pm_per_MV_per_cm": 2.58}, "Hf": {"coordination": 6.5, "bond_A": 2.13, "bader_charge_e": 2.74, "mean_born_charge_e": 5.3, "shift_against_O_pm_per_MV_per_cm": 3.25}, "Zr": {"coordination": 6.5, "bond_A": 2.145, "bader_charge_e": 2.7, "mean_born_charge_e": 5.39, "shift_against_O_pm_per_MV_per_cm": 3.1}, "Ta": {"coordination": 5.8, "bond_A": 2.011, "bader_charge_e": 3.04, "mean_born_charge_e": 6.28, "shift_against_O_pm_per_MV_per_cm": 3.45}, "O": {"coordination": 3.2, "bond_A": 2.123, "bader_charge_e": -1.35, "mean_born_charge_e": -2.65}}, "largest_shear_stress_that_the_held_shape_leaves_GPa": 0.9, "anions'_mean_tetragonal_shift_along_a_b_c_A": [0.29, 0.01, 0.03], "effective_polar_frequency_per_cm": 181, "ions'_part_of_the_permittivity_33": {"linear": 73.7, "between fields of ±1 MV/cm": 76.8}}}, "monoclinic (P2₁/c)": {"mean_static_permittivity": {"r²SCAN+rVV10": 18.9, "r²SCAN": 19.2, "PBEsol": 19.8, "LDA": 18.8, "HSE06": 18.5}, "static_permittivity's_principal_values": {"r²SCAN+rVV10": [15.5, 19.7, 21.4], "r²SCAN": [16.0, 20.0, 21.7], "PBEsol": [16.3, 20.5, 22.5], "LDA": [15.4, 19.6, 21.5], "HSE06": [15.7, 19.1, 20.8]}, "mean_optical_permittivity": {"r²SCAN+rVV10": 4.75, "r²SCAN": 4.72, "PBEsol": 5.15, "LDA": 5.17, "HSE06": 4.4}, "Hill_bulk_and_shear_moduli_GPa": {"r²SCAN+rVV10": [181, 96]}, "gap_eV": {"r²SCAN+rVV10": 4.1, "r²SCAN": 4.09, "PBEsol": 3.56, "LDA": 3.56, "HSE06": 5.25}, "lattice_constants_A": {"r²SCAN+rVV10": [5.277, 5.098, 5.185], "r²SCAN": [5.314, 5.122, 5.181], "PBEsol": [5.287, 5.103, 5.171], "LDA": [5.225, 5.055, 5.143], "HSE06": [5.313, 5.126, 5.164]}, "what_explains_them_in_r²SCAN+rVV10": {"angles_deg": [90.0, 90.0, 99.0], "volume_per_cation_site_A3": 34.45, "density_g_per_cm3": 8.014, "by_element": {"Ga": {"coordination": 5.7, "bond_A": 2.024, "bader_charge_e": 2.02, "mean_born_charge_e": 3.69, "shift_against_O_pm_per_MV_per_cm": 0.82}, "Hf": {"coordination": 6.7, "bond_A": 2.127, "bader_charge_e": 2.72, "mean_born_charge_e": 5.19, "shift_against_O_pm_per_MV_per_cm": 0.52}, "Zr": {"coordination": 6.7, "bond_A": 2.136, "bader_charge_e": 2.68, "mean_born_charge_e": 5.26, "shift_against_O_pm_per_MV_per_cm": 0.54}, "Ta": {"coordination": 6.5, "bond_A": 2.04, "bader_charge_e": 3.04, "mean_born_charge_e": 6.22, "shift_against_O_pm_per_MV_per_cm": 0.56}, "O": {"coordination": 3.4, "bond_A": 2.126, "bader_charge_e": -1.35, "mean_born_charge_e": -2.6}}, "largest_shear_stress_that_the_held_shape_leaves_GPa": 0.5, "effective_polar_frequency_per_cm": 345, "ions'_part_of_the_permittivity_33": {"linear": 14.8, "between fields of ±1 MV/cm": 14.9}}}}, "changes": {"from": "Hf0.5Zr0.5O2, stress-free", "the polar phase's mean static permittivity": {"r²SCAN+rVV10": 0.5, "r²SCAN": 0.7, "PBEsol": 0.6, "LDA": 0.5, "HSE06": 0.6, "methods_agree_on_the_sign": "yes"}, "the polar phase's e33, in C/m²": {"r²SCAN+rVV10": -0.09, "r²SCAN": -0.13, "PBEsol": -0.09, "LDA": -0.08, "HSE06": -0.12, "methods_agree_on_the_sign": "yes"}, "the polar phase's d33 with its plane clamped, in pm/V": {"r²SCAN+rVV10": -0.26, "r²SCAN": -0.34, "PBEsol": -0.25, "LDA": -0.21, "HSE06": -0.35, "methods_agree_on_the_sign": "yes"}, "the tetragonal phase's mean static permittivity": {"r²SCAN+rVV10": -2.6, "r²SCAN": -10.4, "PBEsol": -0.7, "LDA": 8.4, "HSE06": -1.8, "methods_agree_on_the_sign": "no"}, "the monoclinic phase's mean static permittivity": {"r²SCAN+rVV10": 0.4, "r²SCAN": 0.4, "PBEsol": 0.4, "LDA": 0.3, "HSE06": 0.4, "methods_agree_on_the_sign": "yes"}}, "r²SCAN+rVV10_structure_of_the_polar_phase": {"cell_A": [[10.499, 0.0, 0.0], [0.0, 10.054, 0.0], [0.0, 0.0, 10.109]], "fractional_positions": {"Ga": "0.9767 0.0029 0.9884", "Hf": "0.9831 0.9897 0.5022; 0.0178 0.7629 0.2487; 0.9859 0.4922 0.4979; 0.0160 0.2571 0.7477; 0.7337 0.7588 0.4999; 0.7350 0.2586 0.4991; 0.5132 0.7571 0.7480; 0.5177 0.7577 0.2503; 0.4836 0.4911 0.0016; 0.4827 0.4931 0.4989; 0.5155 0.2596 0.7510; 0.2680 0.9885 0.2511; 0.2342 0.7601 0.0031; 0.2316 0.7585 0.5021; 0.2325 0.2524 0.9995", "Zr": "0.0141 0.7626 0.7555; 0.9861 0.4908 0.0006; 0.0167 0.2518 0.2463; 0.7647 0.9916 0.7506; 0.7708 0.9918 0.2476; 0.7395 0.7604 0.0023; 0.7669 0.4915 0.2509; 0.7346 0.2569 0.0012; 0.4865 0.9901 0.9998; 0.4845 0.9910 0.5015; 0.5152 0.2586 0.2514; 0.2632 0.9910 0.7546; 0.2650 0.4918 0.7511; 0.2639 0.4915 0.2496; 0.2344 0.2569 0.4996", "Ta": "0.7668 0.4910 0.7495", "O": "0.8629 0.8537 0.8705; 0.8818 0.8538 0.6226; 0.8673 0.8532 0.3734; 0.8938 0.8617 0.1192; 0.9282 0.5858 0.8145; 0.8129 0.5867 0.5763; 0.9339 0.5914 0.3222; 0.8185 0.5907 0.0703; 0.8597 0.3602 0.8688; 0.8832 0.3581 0.6257; 0.8662 0.3551 0.3753; 0.8851 0.3550 0.1222; 0.9321 0.0921 0.8191; 0.8157 0.0903 0.5695; 0.9355 0.0884 0.3246; 0.8191 0.0902 0.0672; 0.6149 0.8864 0.8737; 0.6328 0.8929 0.6249; 0.6175 0.8928 0.3754; 0.6382 0.8924 0.1253; 0.6863 0.6496 0.8120; 0.5655 0.6610 0.5678; 0.6846 0.6594 0.3214; 0.5691 0.6582 0.0696; 0.6188 0.3998 0.8718; 0.6396 0.3980 0.6289; 0.6160 0.3942 0.3783; 0.6333 0.3946 0.1247; 0.6803 0.1597 0.8208; 0.5662 0.1637 0.5698; 0.6869 0.1613 0.3192; 0.5676 0.1593 0.0702; 0.3645 0.8538 0.8755; 0.3820 0.8533 0.6266; 0.3666 0.8526 0.3759; 0.3909 0.8549 0.1251; 0.4337 0.5901 0.8210; 0.3167 0.5903 0.5704; 0.4349 0.5890 0.3193; 0.3179 0.5898 0.0698; 0.3671 0.3539 0.8757; 0.3866 0.3568 0.6252; 0.3657 0.3568 0.3755; 0.3839 0.3537 0.1241; 0.4343 0.0895 0.8182; 0.3152 0.0876 0.5697; 0.4363 0.0884 0.3205; 0.3181 0.0872 0.0696; 0.1094 0.8994 0.8887; 0.1311 0.8937 0.6309; 0.1166 0.8953 0.3810; 0.1485 0.8790 0.1384; 0.1801 0.6611 0.8226; 0.0653 0.6595 0.5718; 0.1827 0.6578 0.3254; 0.0682 0.6548 0.0729; 0.1138 0.3922 0.8734; 0.1337 0.3944 0.6233; 0.1142 0.3920 0.3734; 0.1351 0.3879 0.1224; 0.1848 0.1634 0.8163; 0.0650 0.1591 0.5706; 0.1860 0.1584 0.3186; 0.0674 0.1488 0.0666"}}, "run_times": ["one phase's search with PET-MAD, and its r²SCAN+rVV10 relaxations in our DFT code, 6 runs (96 atoms): 190 to 850 s each on 8 vCPUs (AMD EPYC).", "r²SCAN+rVV10 relaxations and responses to fields and strains, for 3 phases, in our DFT code (96 atoms): 8,612 s on 16 vCPUs (Intel Xeon).", "the phases relaxed again in r²SCAN, in our DFT code, with steps from PET-MAD (96 atoms): 172 s on 8 vCPUs (AMD EPYC).", "r²SCAN relaxations and responses to fields and strains, for 3 phases, in our DFT code (96 atoms): 2,423 s on 16 vCPUs (AMD EPYC).", "the phases relaxed again in PBEsol, in our DFT code, with steps from PET-MAD (96 atoms): 155 s on 8 vCPUs (AMD EPYC).", "PBEsol relaxations and responses to fields and strains, for 3 phases, in our DFT code (96 atoms): 1,769 s on 16 vCPUs (AMD EPYC).", "the phases relaxed again in LDA, in our DFT code, with steps from PET-MAD (96 atoms): 182 s on 8 vCPUs (Intel Xeon).", "LDA relaxations and responses to fields and strains, for 3 phases, in our DFT code (96 atoms): 1,606 s on 16 vCPUs (Intel Xeon).", "HSE06 relaxations and responses to fields and strains, for 3 phases, in our DFT code (96 atoms): 440 s on one H200."]}